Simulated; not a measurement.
{"formula": "Mn2Nb2O7", "space_group": "C2/m", "property": "band gap", "method": {"name": "HSE06, without phonons or spin–orbit coupling", "program": "dft", "known_error": "In our tests on 44 magnetic insulators of 3d metals, HSE06 missed the measured gap, mostly an edge of absorption, by 0.7 eV on average, and was usually too wide."}, "notes": ["Whether the gap is direct is judged in the zone of the magnetic cell, which is twice as large as the crystal's primitive cell and folds its bands.", "Excitations within a partly filled d shell can absorb light far below this gap.", "The remaining notes are on the crystal's structure and ground state.", "r²SCAN+U can choose the wrong magnetic order, or give one to a crystal that really has none."], "structure": {"cell": {"a": 6.684, "b": 8.946, "c": 5.345, "beta": 101.48}, "sites": [["Mn", "4g", 0, 0.3112, 0], ["Nb", "4i", 0.2536, 0, 0.3937], ["O", "2c", 0, 0, 0.5], ["O", "4i", 0.4368, 0, 0.7204], ["O", "8j", 0.2272, 0.1722, 0.2035]], "relaxed_in": "r²SCAN+U (U = 1.7 eV on Mn)", "starting_structure": "a calculated one from the Alexandria database"}, "values": {"band_gap_eV": 3.56, "gap_type": "indirect", "least_direct_gap_eV": 3.71, "sizes_of_the_largest_moments_within_atomic_spheres_μB": {"Mn": 4.19}}, "ground_state": {"method": "r²SCAN+U", "program": "dft", "energy_above_hull_meV_per_atom": 46, "band_gap_eV": 2.64, "magnetic_order": "antiferromagnetic"}, "run_times": {"this_property": ["HSE06 single point with band energies (22 atoms, 30 k-points, bands at 7 k-points, spin-polarised): 60 s on 16 vCPUs (AMD EPYC)."]}}